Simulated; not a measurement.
{"formula": "ScZr3Ir2", "space_group": "Pmc2_1", "property": "Bader charges", "method": {"name": "r²SCAN, with Bader's analysis of the density", "program": "our DFT code", "known_error": "In our tests on over 100 crystals, our DFT code's and VASP's mean charges of an element differed by 0.01 e in the median, and by about 0.3 e at most, in perchlorates, where our DFT code's match a calculation with all the electrons."}, "notes": ["A Bader charge is not an oxidation state: in a salt it's usually smaller, and in an alloy it also counts how the atoms share the space.", "Our own script averages the atoms' charges, and gives any maximum of the density on a bond between two like atoms of a non-metal or metalloid to those atoms.", "Electrons between the atoms, as in an electride, count as an atom's unless the density has a maximum there.", "The values leave out spin–orbit coupling."], "structure": {"cell": {"a": 4.531, "b": 8.142, "c": 6.652}, "sites": [["Sc", "2a", 0, 0.0751, 0], ["Zr", "2a", 0, 0.3311, 0.3623], ["Zr", "2b", 0.5, 0.1629, 0.66], ["Zr", "2b", 0.5, 0.4231, 0.0167], ["Ir", "2a", 0, 0.3372, 0.7635], ["Ir", "2b", 0.5, 0.1671, 0.2595]], "relaxed_in": "r²SCAN", "starting_structure": "a calculated one from the Alexandria database"}, "values": {"mean_charges_e": {"Sc": 1.52, "Zr": 1.44, "Ir": -2.92}, "mean_basin_volumes_Å3": {"Sc": 12.0, "Zr": 15.3, "Ir": 32.4}}, "ground_state": {"method": "r²SCAN", "program": "our DFT code", "energy_above_hull_meV_per_atom": 0, "magnetic_order": "none"}, "run_times": {"this_property": ["Our DFT code, r²SCAN single point with Bader charges (12 atoms, 360 k-points): 21 s on 16 vCPUs (AMD EPYC)."]}}